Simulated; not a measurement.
{"formula": "ThMn2", "space_group": "P6_3/mmc", "property": "magnetic ground state among collinear orders", "method": {"name": "r²SCAN", "program": "dft", "known_error": "On metals of V to Ni other than oxides and halides in our tests, it told rightly whether a magnet has a net moment or is an antiferromagnet in 82 of 96, made strong magnets' net moments 14% too large on average, and gave moments to 13 of 22 that have no magnetic order. Its competing phases and elements may have used one too. Put on one zero, their energies agreed within 0.13 meV per atom in nine of ten, but about one magnetic run in fifty ended in another state."}, "notes": ["The moments are spins alone, and a site's is that within a sphere whose radius is about 0.4 of its atom's shortest bond.", "A label such as Mn1 counts that element's sites, in the structure's order.", "The values with spin–orbit coupling rest on a further run, with no atom moved and the spins started along c. All the others leave it out.", "Moments that are too large can reverse the polarisation's sign, as they do in iron.", "In our tests r²SCAN made most magnetic metals' net moments too large, a few by over half. A weak moment can be several times too large, and even a large one may not be real.", "r²SCAN's large moments on Mn made several metals' volumes over 5% too large in our tests."], "caution": "Some of these results are doubtful; see the notes after them.", "values": {"magnetic_order": "ferrimagnetic", "kind_of_order_is_decided_in_this_method": true, "net_moment_μB_per_formula_unit": 0.15, "magnetisation_T": 0.029, "site_moments_μB": {"Th": 0.04, "Mn1": 3.81, "Mn2": [3.8, -3.76]}, "spin_polarisation_at_fermi_level_percent": -1, "with_spin_orbit": {"sizes_of_spin_moments_μB": {"Mn": 3.77}, "net_spin_moment_μB_per_formula_unit": 0.12}, "without_it_on_the_same_k_points": {"sizes_of_spin_moments_μB": {"Mn": 3.78}, "net_spin_moment_μB_per_formula_unit": 0.15}, "list_of_orders": [{"order": "the ground state's order (spins opposed in 2/3 of the Mn2–Mn2 pairs at 2.69 Å, 2/3 of the Mn1–Mn2 pairs at 2.77 Å, 2/3 of the Mn2–Mn2 pairs at 4.85 Å and none at 5.54 Å)", "energy_meV_per_magnetic_atom": -122}, {"order": "spins opposed in 2/3 of the Mn2–Mn2 pairs at 2.69 Å, 2/3 of the Mn1–Mn2 pairs at 2.77 Å, 1/3 of the Mn2–Mn2 pairs at 4.85 Å and 1/6 at 5.54 Å", "energy_meV_per_magnetic_atom": -107}, {"order": "spins opposed in 2/3 of the Mn2–Mn2 pairs at 2.69 Å, half of the Mn1–Mn2 pairs at 2.77 Å, 2/3 of the Mn2–Mn2 pairs at 4.85 Å and none at 5.54 Å", "energy_meV_per_magnetic_atom": -105}, {"order": "parallel spins on Mn1 and Mn2 with Th opposed", "energy_meV_per_magnetic_atom": 0}]}, "structure": {"cell": {"a": 5.569, "c": 9.137}, "sites": [["Th", "4f", "1/3", "2/3", 0.0636], ["Mn", "2a", 0, 0, 0], ["Mn", "6h", 0.8334, 0.6668, 0.25]], "relaxed_in": "r²SCAN", "starting_structure": "a calculated one from the Materials Project"}, "measured": ["The measured magnetic order is antiferromagnetic (Deportes et al., Journal of Magnetism and Magnetic Materials, 1987).", "A real order can be non-collinear, or repeat over a longer distance than any of the few arrangements that are calculated."], "ground_state": {"method": "r²SCAN", "program": "dft", "energy_above_hull_meV_per_atom": 8}, "notes_on_the_results": {"notes": ["By their coarse meshes of k-points, the list's energies can be several meV off.", "The polarisation is averaged over about 0.1 eV, and is negative since it favours the minority spin.", "Spins are opposed in 2/3 of the Mn2–Mn2 pairs at 2.78 Å and in 2/3 of the Mn1–Mn2 pairs at 2.79 Å.", "This is the lowest state found from 29 collinear starts. The list's distances and energies, per Mn, are from rougher runs with fewer k-points, on the structure relaxed from parallel spins. With the two compared states relaxed and with the full k-points, this state lies 136 meV per Mn below the state whose large Mn spins are parallel. The list leaves out further states, from −105 up.", "By our own fit to the orders' energies, the couplings compete. So a non-collinear order, which this search leaves out, may be lower.", "In its magnetic order, a distortion strains the crystal by up to 0.6% and shifts atoms by up to 0.05 Å, which is averaged out in the structure that is given."]}}